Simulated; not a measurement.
{"formula": "KNdTe4", "space_group": "P4/nbm", "property": "band gap", "method": {"name": "HSE06, without phonons or spin–orbit coupling, but for the values that name the coupling", "program": "our DFT code", "known_error": "In our tests on six semiconductors with 4f electrons in the core, HSE06's gap was narrower than the measured one, mostly an edge of absorption, by 0.35 eV on average and by up to 0.6."}, "notes": ["HSE06's band edges were sought on its k-mesh, at points where the ground state's bands lie at or near their edges, and where its own levels pointed to a narrower gap. So a place that symmetry doesn't fix is usually taken from those bands, and is only rough.", "Real 4f levels can lie within the gap, and absorb light below it.", "Coordinates of k are in the reciprocal axes of the conventional cell.", "The remaining notes are on the crystal's structure and ground state.", "Nd is calculated as trivalent, with its 4f electrons held in the core, so their moment and levels are left out. Its PAW file is pslibrary's, regenerated with an added f projector that was set by agreement with VASP.", "The ground state's values with spin–orbit coupling are our DFT code's without it, plus the changes that VASP finds in r²SCAN, since our DFT code can't add it with our PAW files that hold 4f electrons in the core."], "values": {"band_gap_eV": 0.77, "gap_type": "indirect", "valence_top_at": "Γ", "conduction_bottom_at": "near k = (0.29, 0.29, 0)", "least_direct_gap_eV": 1.57, "least_direct_gap_at": "Γ", "band_gap_with_spin_orbit_eV": 0.72, "least_direct_gap_with_spin_orbit_eV": 1.5}, "structure": {"origin_choice": 2, "cell": {"a": 6.921, "c": 8.686}, "sites": [["K", "2a", 0.25, 0.25, 0], ["Nd", "2b", 0.25, 0.25, 0.5], ["Te", "8m", 0.1073, 0.8927, 0.2807]], "relaxed_in": "r²SCAN+rVV10", "starting_structure": "a measured one from the Crystallography Open Database"}, "ground_state": {"method": "r²SCAN+rVV10", "program": "our DFT code", "energy_above_hull_meV_per_atom": 0, "band_gap_eV": 0.43, "band_gap_with_spin_orbit_eV": 0.38, "magnetic_order_without_4f_moments": "none"}, "notes_on_the_results": {"notes": ["The gap with spin–orbit coupling is HSE06's, less the 0.05 eV that the coupling takes from the gap in VASP's r²SCAN on this structure. That is only an estimate. The least direct gap with it is estimated in the same way. The coupling can't be added in our DFT code, since our PAW files with 4f electrons in the core are only scalar-relativistic."]}, "run_times": {"this_property": ["Our DFT code, HSE06 single point with band energies (12 atoms, 32 k-points, bands at 1 k-point): 2.1 min on 16 vCPUs (AMD EPYC)."]}}